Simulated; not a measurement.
{"material": "amorphous SiO₂/largely crystalline HfO₂ with an oxide layer of La, at 3.6×10¹⁴ cations/cm²", "family": "thinner and thicker dipole layers between amorphous silica and largely crystalline hafnia", "design": {"dopant": "La", "codopant": null, "share": 50, "cations": 4}, "added_cations_1e14_per_cm2": {"La": 3.63}, "method": "Learned potentials made this structure. NEP89 quenched the two films, and PET-MAD relaxed them, and then, with every mass set to 25 u, melted the middle of the stack at 5000 K, held it at 3200 K for 4.5 ps, cooled it to 1400 K in 9 ps and then to 100 K, and relaxed it. r²SCAN at 500 eV (PAW, Γ point, dipole correction) then relaxed it for up to 12 steps, towards 0.12 eV/Å. Atoms tagged 0 stayed where the potentials put them, and those tagged 2 moved as one body. The undoped stacks' and crystalline oxides' values were calculated beforehand in the DFT code, with the same PAW files. A threshold shift is the vacuum step of a blank, which is the same stack with a layer of HfO₂, less this stack's. The blank's layer has as many cations as this one. What HSE06 adds to the blank is taken from a blank with eight. No cell was tested for whether bonds still join the silica to the hafnia.", "check_against_measurements": "At this dose the method failed its check. With La, Al and Y, mean shifts from the blank were 0.165 V off, where predicting no shift gives 0.166, though the three came out in the measured order. From the stack with no layer, which wasn't the check's zero, they were 0.05 V off. The measured values were interpolated or scaled from other doses, and the other elements and quantities are unchecked at this one. Measured with La alone, in other stacks: −55 mV for each 10¹⁴/cm² (Suarez-Segovia et al., IEEE Electron Device Letters), and −0.35 V from a cap of unknown dose (Sato et al., VLSI Symposium 2008).", "limits": "There is no silicon channel, gate metal or fixed charge, and the layer was put at the interface by hand. The potentials have no explicit long-range electrostatics. PET-MAD's energies favour large dipoles more than r²SCAN's do, so it probably exaggerates differences between layers. The slab's free faces can set its gap. The melt's height is fixed by an assumed volume for each oxide, which the added thickness mostly repeats.", "note": "This is one small glass. Its step scatters from glass to glass by 0.6 to 1.2 V, depending on the layer, so only the mean of many is a prediction. A state's shares are as the DFT code divides it among the atoms, and another division would give other shares.", "zero_of_the_shifts": "The blank only adds HfO₂ to HfO₂, which should shift nothing, yet its vacuum step lies 0.21 ± 0.05 V from that of the stack with no layer, for an unknown cause. So the zero of these shifts is unsure by about that much, and those from the blank were mostly more negative than the measured ones.", "threshold_shift_of_all_cells_V": {"mean": -0.358, "standard_error": 0.069, "cells": 128, "mean_from_the_stack_with_no_layer": -0.145}, "r2SCAN": {"vacuum_step_hafnia_less_silica_eV": -1.813, "slab_gap_eV": 4.224, "highest_filled_state_shares": {"O": 0.95, "Si": 0.03, "Hf": 0.01, "La": 0.01}, "lowest_empty_state_shares": {"O": 0.4, "Si": 0.0, "Hf": 0.6, "La": 0.01}, "threshold_shift_V": 0.896, "largest_force_left_eV_per_angstrom": 0.102, "dopants": {"La": {"effective_coordination_number": 5.2, "oxygen_bond_angstrom": 2.389, "share_of_its_oxygens_on_Si": 0.45, "share_of_its_oxygens_on_Hf": 0.7}}, "Si_O_Si_bridges": 43, "oxygens_on_one_Si": 10, "O_O_bonds": 0}, "structure_from_the_learned_potentials": {"cell_angstrom": [10.5, 10.5, 28.0], "elements": "O Si O O O O O O Si Si O O O Si O O O Si O O Si O O O Si Si O Si Si Si Si O O O O O O Si Si O Si O Si O O O O O Si Si O O O Si O O O Si O O Si O Si O O Si Si O O O O O Hf O O O Hf O O O O O O O O O Hf O Hf O O O O O O O Hf O O O O O Hf O Hf O O O Hf O Hf Hf Hf O O O Hf O Hf Hf O O O Hf Hf O Hf O Hf O O Hf O O O Hf O Hf Hf Hf O Hf O O La O O O La O La O La O", "tags": "1100001100011111010100011011000110001000100101011100010010010101011010002121112222112222121221221112211112122222121211112112212221221111121221111111111111", "positions_angstrom": [[10.479, 5.09, 12.267], [0.844, 0.917, 9.403], [7.84, 9.416, 5.764], [8.157, 5.403, 7.554], [1.144, 0.239, 6.011], [3.814, 4.537, 5.752], [9.45, 8.876, 10.28], [6.996, 0.852, 9.699], [5.002, 1.686, 6.286], [2.759, 5.348, 6.714], [5.724, 2.92, 5.541], [5.168, 4.19, 12.682], [4.758, 10.217, 10.159], [7.917, 8.407, 14.066], [8.584, 6.795, 11.39], [6.25, 8.463, 14.11], [7.448, 3.324, 9.062], [10.002, 6.006, 11.058], [1.737, 1.59, 8.133], [8.931, 0.907, 17.102], [8.158, 5.497, 5.926], [0.932, 2.723, 5.813], [3.029, 6.828, 6.133], [9.508, 5.085, 9.775], [1.412, 8.628, 11.284], [9.995, 9.21, 8.816], [1.157, 10.059, 10.419], [2.118, 2.474, 11.47], [6.322, 9.556, 6.33], [4.019, 7.942, 6.748], [8.679, 4.283, 8.604], [6.872, 8.697, 10.34], [0.74, 7.186, 10.794], [1.177, 5.092, 6.613], [6.14, 9.698, 7.948], [0.122, 8.522, 5.768], [4.545, 10.18, 12.952], [4.744, 5.787, 8.61], [5.435, 4.437, 5.995], [9.903, 0.354, 8.866], [8.225, 8.338, 11.155], [5.652, 0.36, 5.67], [0.051, 3.935, 6.391], [5.035, 5.382, 10.164], [9.838, 3.474, 7.786], [5.356, 2.767, 10.405], [8.956, 8.503, 7.804], [2.978, 1.051, 11.605], [3.868, 10.137, 11.496], [6.28, 2.228, 9.196], [4.578, 7.365, 8.185], [5.369, 8.294, 5.916], [9.338, 4.465, 5.437], [1.73, 7.918, 14.239], [8.583, 6.984, 5.526], [2.973, 9.179, 6.658], [0.912, 2.162, 10.431], [1.333, 9.26, 6.615], [5.412, 1.902, 7.832], [3.08, 3.718, 11.077], [9.041, 8.372, 6.182], [1.099, 8.735, 12.914], [1.845, 1.586, 6.513], [8.188, 9.605, 15.135], [5.596, 4.886, 7.557], [4.686, 4.062, 11.135], [6.213, 9.938, 9.53], [3.397, 1.702, 6.104], [3.041, 8.736, 11.288], [3.217, 5.222, 8.297], [0.969, 8.95, 8.171], [6.674, 5.241, 5.296], [6.452, 7.795, 22.277], [4.551, 2.003, 14.458], [10.408, 6.057, 22.651], [1.804, 7.536, 17.879], [7.877, 9.542, 17.263], [1.14, 2.294, 18.486], [2.35, 9.553, 22.698], [5.155, 9.544, 22.647], [2.668, 4.298, 20.874], [10.449, 4.309, 20.687], [9.4, 8.124, 16.995], [9.15, 2.672, 19.034], [2.351, 6.047, 22.692], [7.924, 0.799, 20.886], [6.45, 0.796, 22.274], [7.596, 9.549, 22.704], [0.096, 4.212, 18.5], [10.455, 0.8, 20.69], [3.918, 9.451, 18.983], [10.4, 2.56, 22.641], [2.674, 0.798, 20.883], [6.452, 9.645, 18.801], [5.205, 7.79, 20.689], [7.927, 7.803, 20.893], [2.681, 2.822, 17.246], [3.974, 2.568, 19.006], [6.44, 2.295, 18.489], [5.198, 4.295, 20.681], [2.344, 2.552, 22.693], [7.07, 4.582, 17.7], [5.161, 0.718, 18.355], [1.036, 9.918, 18.265], [5.392, 3.788, 14.718], [10.457, 7.814, 20.698], [1.78, 4.587, 17.623], [7.921, 4.304, 20.881], [3.789, 6.047, 21.164], [7.592, 2.549, 22.692], [9.039, 6.053, 21.177], [1.201, 4.301, 22.27], [2.614, 9.249, 17.267], [5.204, 0.791, 20.686], [1.772, 2.621, 15.525], [5.154, 6.04, 22.643], [5.316, 7.91, 18.542], [6.796, 7.704, 17.194], [10.26, 0.875, 18.627], [0.053, 7.94, 18.567], [5.149, 2.548, 22.64], [9.144, 9.58, 19.077], [5.773, 5.715, 15.185], [1.206, 7.803, 22.281], [1.201, 0.802, 22.275], [4.297, 8.154, 16.734], [3.79, 9.548, 21.169], [7.596, 6.046, 22.702], [9.034, 2.553, 21.167], [4.581, 6.034, 18.933], [10.406, 9.561, 22.662], [3.785, 2.549, 21.163], [3.451, 0.736, 17.047], [9.553, 3.982, 16.724], [0.897, 6.66, 14.758], [7.908, 2.719, 17.165], [1.971, 9.186, 15.304], [6.446, 4.297, 22.269], [4.885, 7.398, 14.995], [9.043, 9.553, 21.181], [2.675, 7.8, 20.886], [5.323, 4.169, 18.513], [4.475, 3.772, 16.659], [9.67, 6.049, 18.892], [2.559, 0.927, 14.216], [8.475, 6.961, 14.321], [1.532, 2.679, 12.948], [8.196, 9.098, 12.594], [8.33, 6.124, 16.416], [6.262, 0.358, 16.6], [6.335, 0.521, 14.281], [3.245, 7.339, 13.946], [0.596, 4.458, 14.306], [7.108, 2.912, 15.233]]}, "structure_after_r2SCAN": {"cell_angstrom": [10.5, 10.5, 28.0], "elements": "O Si O O O O O O Si Si O O O Si O O O Si O O Si O O O Si Si O Si Si Si Si O O O O O O Si Si O Si O Si O O O O O Si Si O O O Si O O O Si O O Si O Si O O Si Si O O O O O Hf O O O Hf O O O O O O O O O Hf O Hf O O O O O O O Hf O O O O O Hf O Hf O O O Hf O Hf Hf Hf O O O Hf O Hf Hf O O O Hf Hf O Hf O Hf O O Hf O O O Hf O Hf Hf Hf O Hf O O La O O O La O La O La O", "tags": "1100001100011111010100011011000110001000100101011100010010010101011010002121112222112222121221221112211112122222121211112112212221221111121221111111111111", "positions_angstrom": [[10.428, 5.144, 12.255], [0.823, 0.942, 9.393], [7.84, 9.416, 5.764], [8.157, 5.403, 7.554], [1.144, 0.239, 6.011], [3.814, 4.537, 5.752], [9.444, 8.904, 10.28], [6.965, 0.851, 9.727], [5.002, 1.686, 6.286], [2.759, 5.348, 6.714], [5.724, 2.92, 5.541], [5.059, 4.276, 12.612], [4.734, 10.215, 10.165], [7.752, 8.528, 13.934], [8.549, 6.811, 11.324], [6.094, 8.566, 13.956], [7.448, 3.324, 9.062], [9.975, 6.029, 11.019], [1.737, 1.59, 8.133], [8.744, 1.049, 16.919], [8.158, 5.497, 5.926], [0.932, 2.723, 5.813], [3.029, 6.828, 6.133], [9.499, 5.072, 9.768], [1.344, 8.628, 11.205], [9.995, 9.21, 8.816], [1.136, 10.087, 10.385], [2.084, 2.543, 11.384], [6.322, 9.556, 6.33], [4.019, 7.942, 6.748], [8.679, 4.283, 8.604], [6.842, 8.663, 10.26], [0.706, 7.181, 10.688], [1.177, 5.092, 6.613], [6.14, 9.698, 7.948], [0.122, 8.522, 5.768], [4.335, 10.187, 12.945], [4.744, 5.787, 8.61], [5.435, 4.437, 5.995], [9.903, 0.354, 8.866], [8.188, 8.348, 11.09], [5.652, 0.36, 5.67], [0.051, 3.935, 6.391], [5.049, 5.418, 10.154], [9.838, 3.474, 7.786], [5.349, 2.792, 10.391], [8.956, 8.503, 7.804], [2.925, 1.104, 11.49], [3.758, 10.154, 11.441], [6.275, 2.233, 9.193], [4.578, 7.365, 8.185], [5.369, 8.294, 5.916], [9.338, 4.465, 5.437], [1.541, 7.929, 14.136], [8.583, 6.984, 5.526], [2.973, 9.179, 6.658], [0.84, 2.207, 10.397], [1.333, 9.26, 6.615], [5.412, 1.902, 7.832], [3.046, 3.756, 10.925], [9.041, 8.372, 6.182], [0.947, 8.74, 12.802], [1.845, 1.586, 6.513], [8.012, 9.74, 14.983], [5.596, 4.886, 7.557], [4.638, 4.094, 11.064], [6.183, 9.938, 9.523], [3.397, 1.702, 6.104], [2.969, 8.734, 11.218], [3.217, 5.222, 8.297], [0.969, 8.95, 8.171], [6.674, 5.241, 5.296], [6.261, 7.942, 22.073], [4.39, 2.111, 14.339], [10.217, 6.204, 22.447], [1.652, 7.672, 17.787], [7.696, 9.676, 17.093], [0.964, 2.469, 18.397], [2.159, 9.7, 22.494], [4.964, 9.691, 22.443], [2.478, 4.444, 20.67], [10.258, 4.456, 20.483], [9.227, 8.275, 16.804], [8.952, 2.825, 18.828], [2.16, 6.194, 22.488], [7.733, 0.946, 20.682], [6.259, 0.943, 22.07], [7.405, 9.696, 22.5], [-0.091, 4.356, 18.286], [10.264, 0.947, 20.486], [3.733, 9.581, 18.792], [10.21, 2.707, 22.437], [2.483, 0.945, 20.679], [6.264, 9.789, 18.629], [5.014, 7.937, 20.485], [7.736, 7.95, 20.689], [2.467, 2.904, 17.093], [3.776, 2.704, 18.813], [6.231, 2.435, 18.293], [5.007, 4.442, 20.477], [2.153, 2.699, 22.489], [6.86, 4.71, 17.499], [4.975, 0.842, 18.161], [0.814, 10.077, 17.95], [5.228, 3.897, 14.609], [10.266, 7.961, 20.494], [1.528, 4.69, 17.266], [7.73, 4.451, 20.677], [3.598, 6.194, 20.96], [7.401, 2.696, 22.488], [8.848, 6.2, 20.973], [1.01, 4.448, 22.066], [2.449, 9.348, 17.097], [5.013, 0.938, 20.482], [1.456, 2.534, 15.458], [4.963, 6.187, 22.439], [5.14, 8.038, 18.344], [6.643, 7.833, 17.056], [10.085, 1.025, 18.427], [-0.132, 8.098, 18.37], [4.958, 2.695, 22.436], [8.964, 9.738, 18.887], [5.61, 5.848, 15.058], [1.016, 7.95, 22.077], [1.01, 0.948, 22.071], [4.142, 8.265, 16.535], [3.599, 9.695, 20.965], [7.406, 6.193, 22.498], [8.843, 2.7, 20.963], [4.379, 6.173, 18.742], [10.215, 9.708, 22.458], [3.594, 2.696, 20.959], [3.272, 0.841, 16.858], [9.357, 4.106, 16.525], [0.654, 6.752, 14.739], [7.721, 2.847, 16.994], [1.839, 9.22, 15.145], [6.256, 4.444, 22.065], [4.694, 7.498, 14.79], [8.852, 9.7, 20.977], [2.484, 7.947, 20.682], [5.118, 4.312, 18.309], [4.219, 3.922, 16.482], [9.497, 6.194, 18.673], [2.409, 0.956, 14.114], [8.294, 7.078, 14.162], [1.544, 2.787, 12.869], [8.099, 9.185, 12.475], [8.163, 6.258, 16.236], [6.076, 0.478, 16.424], [6.186, 0.654, 14.119], [3.018, 7.27, 13.811], [0.537, 4.506, 14.304], [6.937, 3.011, 15.066]]}, "run_times": ["melt and quench of 2 cells with the learned potential PET-MAD, 64 runs (154 atoms): 1,943 to 4,357 s each on 4 vCPUs (AMD EPYC, Intel Xeon).", "r²SCAN relaxation, 128 runs (154 atoms): 103 to 865 s each on 16 vCPUs (AMD EPYC, Intel Xeon).", "HSE06 single point, 4 runs (154 atoms): 361 to 417 s each on 16 vCPUs (AMD EPYC)."]}